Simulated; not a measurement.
{"formula": "CuAlSnSe4", "space_group": "I-4", "property": "point defect", "of": {"defect": "Mg on Cu's site"}, "method": {"name": "r²SCAN+rVV10 supercell at one k-point, searched from several starting structures in PBEsol, corrected for its size, and set against HSE06's band edges", "program": "VASP 6.6.1, with our DFT code for the band edges and the permittivity, and pydefect 0.10.1 for the correction"}, "notes": ["Charges from +1 to −1 were calculated, in a supercell of 56 atoms whose images lie 11.1 Å apart. There, at one mean-value k-point, away from Γ, VASP relaxed eleven defect structures with PBEsol, and then, with r²SCAN+rVV10, the best at each charge that the defect held. A relaxation stops, often at its first step in the second functional, once it is predicted to gain under 4 meV more in the first or 8 meV in the second, and that gain is counted. One that runs out of steps may have up to 50 meV left. The size correction (after Kumagai and Oba) uses a static permittivity of 10.0 to 11.6 by axis.", "This Mg has its usual valence at a charge of +1, so at −1 the last electrons may be trapped on the host's atoms beside it, or lie in its own 3s shell. Only the nearest neighbours are listed, so longer bonds may be left out.", "The remaining notes are on the crystal's structure and ground state.", "r²SCAN+rVV10 puts Cu's and Ag's filled d levels too high, so such a compound's gap is typically 0.6 to 1.1 eV too narrow, and can close."], "structure": {"cell": {"a": 5.561, "c": 11.12}, "sites": [["Cu", "2a", 0, 0, 0], ["Al", "2b", 0, 0, 0.5], ["Sn", "2c", 0, 0.5, 0.25], ["Se", "8g", 0.2257, 0.2719, 0.6244]], "relaxed_in": "r²SCAN+rVV10", "starting_structure": "a calculated one from the Materials Project"}, "values": {"host_band_gap_eV": 1.59, "stable_charges": [1, -1], "transition_levels": [{"charges": "+1/-1", "above_valence_band_eV": 1.39, "below_conduction_band_eV": 0.2}], "formation_energy_with_fermi_level_at_valence_band_top_eV": {"+1": -0.34, "-1": 2.43}, "formation_energy_with_fermi_level_in_mid_gap_eV": 0.46, "growth_for_these_energies": {"favours_the_defect": "most", "chemical_potentials_from_elements_at_0_K_eV": {"Mg": -2.57, "Cu": -0.2}, "in_equilibrium_with": ["the phases into which the crystal would decompose, in its place", "solid SnSe₂ from the Materials Project", "solid CuAlSe₂ from the Materials Project", "solid MgSe from the Materials Project", "solid SnSe from the Materials Project", "solid MgAl₂Se₄ (structure by analogy)"]}}, "ground_state": {"method": "r²SCAN+rVV10", "program": "our DFT code", "energy_above_hull_meV_per_atom": 11, "magnetic_order": "none"}, "notes_on_the_results": {"notes": ["Aligned by the mean electrostatic potential, HSE06's valence-band top lies 0.49 eV below r²SCAN+rVV10's, and its conduction-band bottom 0.18 eV above r²SCAN+rVV10's, whose gap is 0.92 eV with the supercell's settings. These values leave out spin–orbit coupling, which narrows the ground state's gap by 0.04 eV. Unless it is said below, a deep level stays put while those edges move, so its depth changes by that edge's shift.", "The level (+1/−1) takes more than one electron at once (negative U), and there the charge 0 lies 0.18 eV higher by a hydrogen-like estimate.", "At a charge of +1, it has 4 Se at 2.55 Å, where Cu had 4 Se at 2.42 Å. At a charge of −1, it has 4 Se at 2.50 to 2.57 Å, where Cu had 4 Se at 2.42 Å.", "These energies put the crystal 11 meV per atom above its competing phases of other formulas, which is within the functional's error, so it is taken as level with them, which narrows the chemical potentials' range or fixes them.", "With the Fermi level less than 0.34 eV above the valence-band top its energy is below zero, so it would form until it had pushed the Fermi level back."], "on_the_method": {"known_error": "Twenty donors' levels were 0.15 eV from measured ones on average, but the seven deeper than 0.1 eV were 0.4 off and the worst 1.4; formation energies were 0.5 eV off for Schottky and Frenkel pairs, nearly all in halides, and a like calculation of neutral oxygen vacancies was 0.8 eV off."}}, "run_times": {"this_property": ["Our DFT code, r²SCAN single point, 2 runs (7 atoms): 9 s (4×4×4 k-mesh) and 14 s (245 k-points) on 4 vCPUs (AMD EPYC).", "Our DFT code, r²SCAN single point with band energies, 2 runs (7 atoms, 128 k-points): 9 s (bands at 3 k-points) and 23 s (bands at 126 k-points) on 4 vCPUs (AMD EPYC).", "Our DFT code, HSE06 single point with band energies (7 atoms, 5×5×5 k-mesh, bands at 2 k-points): 74 s on 16 vCPUs (Intel Xeon).", "Our DFT code, r²SCAN single point with band energies (7 atoms, 128 k-points, bands at 4 k-points): 13 s on 4 vCPUs (Intel Xeon).", "Our DFT code, r²SCAN DFPT Γ-point phonons, permittivity and Born charges with their ground state (7 atoms, 128 k-points, 432-point k-mesh for the density and further k-points of its own for the field's response): 2.2 min on 16 vCPUs (Intel Xeon).", "pydefect, finite-size charge corrections, 10 runs: 2 to 3 s each on 4 vCPUs (AMD EPYC), summing to 22 s.", "Its runs, timed or not, include those on the perfect crystal, and any on an element, but not those behind its hull of competing phases."]}}